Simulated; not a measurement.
{"formula": "SrMgH4", "space_group": "Cmc2_1", "property": "infrared spectrum", "method": {"name": "r²SCAN, from the harmonic vibrations at Γ and the Born charges", "program": "dft", "known_error": "In our tests of r²SCAN on 200 measured infrared and Raman lines of 41 crystals, half of the frequencies were within 1.6% and nine in ten within 7%, soft ones worst, but no intensity was compared with a measurement."}, "notes": ["By symmetry, the optical modes are 6A2, seen in Raman spectra alone; and 11A1 + 5B1 + 11B2, seen in both Raman and infrared spectra.", "Only a few kinds of bond are examined in naming a mode's motion, so it may also stretch others.", "The lines are at their harmonic, transverse frequencies. Stability away from Γ wasn't calculated. Intensities are areas, averaged over directions and for a mole of the formula as it's written. A relative one has the largest as 100, and is null where symmetry forbids the line. Brackets give the direction of the field that is absorbed. Only the main shares of the kinetic energy are given.", "The remaining notes are on the crystal's structure and ground state.", "The gap in r²SCAN is typically 20 to 30% too narrow, by our tests."], "caution": "The crystal's structure or ground state is in some doubt; see the notes after the results.", "values": {"infrared_active_lines": 27, "strongest_line_cm-1": 656, "its_intensity_km_per_mol": 2784, "total_intensity_km_per_mol": 11558, "highest_polar_longitudinal_frequency_cm-1": 1444, "lines": [{"frequency_cm-1": 84, "symmetry": "B2 (∥ b)", "relative_intensity": 2, "raman_active": true, "kinetic_energy": "Sr 80%, Mg 16%"}, {"frequency_cm-1": 87, "symmetry": "A1 (∥ c)", "relative_intensity": 0, "raman_active": true, "kinetic_energy": "Sr 95%"}, {"frequency_cm-1": 105, "symmetry": "A2", "relative_intensity": null, "raman_active": true, "kinetic_energy": "Sr 93%"}, {"frequency_cm-1": 173, "symmetry": "B2 (∥ b)", "relative_intensity": 4, "raman_active": true, "kinetic_energy": "Mg 65%, Sr 26%"}, {"frequency_cm-1": 185, "symmetry": "B1 (∥ a)", "relative_intensity": 0, "raman_active": true, "kinetic_energy": "Mg 74%, Sr 23%"}, {"frequency_cm-1": 186, "symmetry": "A1 (∥ c)", "relative_intensity": 0, "raman_active": true, "kinetic_energy": "Mg 74%"}, {"frequency_cm-1": 200, "symmetry": "A2", "relative_intensity": null, "raman_active": true, "kinetic_energy": "Mg 92%"}, {"frequency_cm-1": 236, "symmetry": "A1 (∥ c)", "relative_intensity": 0, "raman_active": true, "kinetic_energy": "Mg 81%"}, {"frequency_cm-1": 252, "symmetry": "B2 (∥ b)", "relative_intensity": 1, "raman_active": true, "kinetic_energy": "Mg 75%, Sr 18%"}, {"frequency_cm-1": 533, "symmetry": "B2 (∥ b)", "relative_intensity": 18, "raman_active": true, "kinetic_energy": "H 93%"}, {"frequency_cm-1": 583, "symmetry": "B2 (∥ b)", "relative_intensity": 47, "raman_active": true, "kinetic_energy": "H 91%"}, {"frequency_cm-1": 584, "symmetry": "A1 (∥ c)", "relative_intensity": 36, "raman_active": true, "kinetic_energy": "H 91%"}, {"frequency_cm-1": 656, "symmetry": "B1 (∥ a)", "relative_intensity": 100, "raman_active": true, "kinetic_energy": "H 96%"}, {"frequency_cm-1": 657, "symmetry": "A1 (∥ c)", "relative_intensity": 2, "raman_active": true, "kinetic_energy": "H 97%"}, {"frequency_cm-1": 690, "symmetry": "A1 (∥ c)", "relative_intensity": 54, "raman_active": true, "kinetic_energy": "H 94%"}, {"frequency_cm-1": 726, "symmetry": "A2", "relative_intensity": null, "raman_active": true, "kinetic_energy": "H 100%"}, {"frequency_cm-1": 738, "symmetry": "B1 (∥ a)", "relative_intensity": 29, "raman_active": true, "kinetic_energy": "H 99%"}, {"frequency_cm-1": 751, "symmetry": "A2", "relative_intensity": null, "raman_active": true, "kinetic_energy": "H 100%"}, {"frequency_cm-1": 756, "symmetry": "A1 (∥ c)", "relative_intensity": 3, "raman_active": true, "kinetic_energy": "H 100%"}, {"frequency_cm-1": 761, "symmetry": "B2 (∥ b)", "relative_intensity": 7, "raman_active": true, "kinetic_energy": "H 97%"}, {"frequency_cm-1": 853, "symmetry": "B2 (∥ b)", "relative_intensity": 18, "raman_active": true, "kinetic_energy": "H 98%"}, {"frequency_cm-1": 868, "symmetry": "A2", "relative_intensity": null, "raman_active": true, "kinetic_energy": "H 99%"}, {"frequency_cm-1": 891, "symmetry": "B1 (∥ a)", "relative_intensity": 3, "raman_active": true, "kinetic_energy": "H 100%"}, {"frequency_cm-1": 922, "symmetry": "A1 (∥ c)", "relative_intensity": 25, "raman_active": true, "kinetic_energy": "H 99%"}, {"frequency_cm-1": 992, "symmetry": "B2 (∥ b)", "relative_intensity": 1, "raman_active": true, "kinetic_energy": "H 99%"}, {"frequency_cm-1": 1073, "symmetry": "A1 (∥ c)", "relative_intensity": 0, "raman_active": true, "kinetic_energy": "H 100%", "motion": "stretches Mg–H"}, {"frequency_cm-1": 1119, "symmetry": "B2 (∥ b)", "relative_intensity": 24, "raman_active": true, "kinetic_energy": "H 99%", "motion": "stretches Mg–H"}, {"frequency_cm-1": 1238, "symmetry": "A2", "relative_intensity": null, "raman_active": true, "kinetic_energy": "H 99%", "motion": "stretches Mg–H"}, {"frequency_cm-1": 1244, "symmetry": "B2 (∥ b)", "relative_intensity": 5, "raman_active": true, "kinetic_energy": "H 99%", "motion": "stretches Mg–H"}, {"frequency_cm-1": 1253, "symmetry": "A1 (∥ c)", "relative_intensity": 7, "raman_active": true, "kinetic_energy": "H 99%", "motion": "stretches Mg–H"}, {"frequency_cm-1": 1259, "symmetry": "B1 (∥ a)", "relative_intensity": 16, "raman_active": true, "kinetic_energy": "H 99%", "motion": "stretches Mg–H"}, {"frequency_cm-1": 1367, "symmetry": "A1 (∥ c)", "relative_intensity": 7, "raman_active": true, "kinetic_energy": "H 99%", "motion": "stretches Mg–H"}, {"frequency_cm-1": 1431, "symmetry": "B2 (∥ b)", "relative_intensity": 4, "raman_active": true, "kinetic_energy": "H 100%", "motion": "stretches Mg–H"}]}, "structure": {"cell": {"a": 3.956, "b": 13.513, "c": 5.562}, "sites": [["Sr", "4a", 0, 0.1515, 0], ["Mg", "4a", 0, 0.4153, 0.0444], ["H", "4a", 0, 0.0752, 0.5733], ["H", "4a", 0, 0.3, 0.2464], ["H", "4a", 0, 0.3338, 0.7682], ["H", "4a", 0, 0.4616, 0.3858]], "relaxed_in": "r²SCAN", "starting_structure": "a calculated one from the Materials Project"}, "ground_state": {"method": "r²SCAN", "program": "dft", "energy_above_hull_meV_per_atom": 0, "magnetic_order": "none"}, "notes_on_the_results": {"notes": ["The Born charges, as means over directions and each element's atoms, are 2.16 for Sr, 1.72 for Mg and −0.97 for H.", "The remaining notes are on the crystal's structure and ground state.", "Learned potentials relaxed some other structures of this formula and put them higher, and DFT didn't calculate them, so one may still be lower."]}, "run_times": {"this_property": ["r²SCAN DFPT Γ-point phonons, permittivity and Born charges with their ground state (12 atoms, 72 k-points, further k-points of its own for the field's response): 15 s on 16 vCPUs (AMD EPYC)."]}}